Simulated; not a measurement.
{"formula": "UMo2O8", "space_group": "Pban", "property": "electric field gradients and quadrupole couplings", "method": {"name": "r²SCAN+U (U = 1 eV on uranium and 2.7 eV on Mo)", "program": "dft", "known_error": "In our tests on 74 crystals, none a known magnet or with a U, 83 quadrupole couplings lay typically 10% from the measured ones, but small ones can be far off, and in four salts with nearly degenerate d orbitals Fe's Mössbauer splittings were mostly 1.6 to 3 times too large."}, "notes": ["The gradients are for atoms at rest. Vzz is the tensor's principal value of largest size. A coupling is the size of eQVzz/h, for the isotope's tabulated quadrupole moment Q (Stone, IAEA, INDC(NDS)-0833, 2021). A site's number counts its element's sites in the structure's order.", "Spin–orbit coupling is left out, which can move the gradients at and beside U. In our tests it moved some heavy elements' by next to nothing, and Bi's in Bi₂Se₃ by over half.", "The gradients are those of the magnetic state, whose order, uneven filling of the orbitals or slight distortion can give a site a gradient or an asymmetry that the structure's symmetry forbids. Where it makes a site's atoms differ, the largest is given. An NQR line leaves out the hyperfine field of that order, which would split it.", "The remaining notes are on the crystal's structure and ground state.", "The ground state's moments on uranium are the spins alone, without the orbital moments that spin–orbit coupling brings. The real moments on uranium, and their order, may be quite different, or they may vanish.", "In our tests on UO₂, CeO₂ and CeF₃, the gap in r²SCAN+U was about 1 to 3 eV too narrow (against the measured gaps in Chen and Kaltsoyannis, J. Phys. Chem. C 126, 11426, 2022; Lukens et al., Chemical Science, 2023; and Itoh et al., Journal of Luminescence, 2009).", "r²SCAN+U can choose the wrong magnetic order, or give one to a crystal that really has none."], "caution": "Some of these results are doubtful; see the notes after them.", "structure": {"origin_choice": 2, "cell": {"a": 7.34, "b": 20.141, "c": 4.132}, "sites": [["U", "4i", 0.25, 0.0131, 0], ["Mo", "8m", 0.0025, 0.6607, 0.0943], ["O", "4g", 0.05, 0.25, 0], ["O", "4i", 0.25, 0.1334, 0], ["O", "4i", 0.25, 0.6733, 0], ["O", "4j", 0.25, 0.0146, 0.5], ["O", "8m", 0.0026, 0.6597, 0.5051], ["O", "8m", 0.0373, 0.5635, 0.0078]], "relaxed_in": "r²SCAN+U (U = 1 eV on uranium and 2.7 eV on Mo)", "starting_structure": "a measured one from the Crystallography Open Database"}, "values": {"sites": {"U": {"Vzz_1e21_V_per_m2": null}, "Mo": {"Vzz_1e21_V_per_m2": 17.8, "asymmetry": 0.17, "isotope": "95Mo", "quadrupole_coupling_size_MHz": 9.44, "highest_NQR_line_MHz": 2.82}, "O1": {"Vzz_1e21_V_per_m2": 4.81, "asymmetry": 0.6, "Vzz_axis": "along b", "isotope": "17O", "quadrupole_coupling_size_MHz": 2.97, "highest_NQR_line_MHz": 0.841}, "O2": {"Vzz_1e21_V_per_m2": 5.34, "asymmetry": 0.48, "Vzz_axis": "at 18° to its shortest bond (to Mo)", "isotope": "17O", "quadrupole_coupling_size_MHz": 3.31, "highest_NQR_line_MHz": 0.952}, "O3": {"Vzz_1e21_V_per_m2": -5.4, "asymmetry": 0.35, "Vzz_axis": "along c", "isotope": "17O", "quadrupole_coupling_size_MHz": 3.34, "highest_NQR_line_MHz": 0.979}, "O4": {"Vzz_1e21_V_per_m2": 3.26, "asymmetry": 0.11, "Vzz_axis": "along c (towards a neighbouring U)", "isotope": "17O", "quadrupole_coupling_size_MHz": 2.02, "highest_NQR_line_MHz": 0.603}, "O5": {"Vzz_1e21_V_per_m2": 0.66, "asymmetry": 0.49, "Vzz_axis": "towards a neighbouring Mo", "isotope": "17O", "quadrupole_coupling_size_MHz": 0.409, "highest_NQR_line_MHz": 0.117}, "O6": {"Vzz_1e21_V_per_m2": 3.42, "asymmetry": 0.82, "Vzz_axis": "towards a neighbouring Mo", "isotope": "17O", "quadrupole_coupling_size_MHz": 2.12, "highest_NQR_line_MHz": 0.577}}}, "ground_state": {"method": "r²SCAN+U", "program": "dft", "energy_above_hull_meV_per_atom": 0, "magnetic_order": "antiferromagnetic"}, "notes_on_the_results": {"notes": ["In 10²¹ V/m², Vzz comes out as +15.5 (asymmetry 0.29) at U. That isn't given as a value, since the f shell may be partly filled, and this calculation can't be relied on for which of its orbitals are filled.", "By Löwdin's projections, O1's p orbital along the axis of Vzz holds 1.53 electrons, and the two across it 1.65 each on average; O2's p orbital along the axis of Vzz holds 1.56 electrons, and the two across it 1.69 each on average; O3's p orbital along the axis of Vzz holds 1.71 electrons, and the two across it 1.55 each on average. These counts move charge from anions to cations, so they compare only between sites with like neighbours, and to about 0.03 electron. In our tests an imbalance of under 0.2 electron followed the gradient poorly.", "Where the asymmetry is near 1, Vzz's sign and axis say little.", "The remaining notes are on the crystal's structure and ground state.", "The electrons with a U may settle in several states, and this is the lowest that a search found in this cell."]}, "run_times": {"this_property": ["r²SCAN+U single point with electric field gradients (88 atoms, 40 k-points, spin-polarised): 12 min on 16 vCPUs (AMD EPYC).", "r²SCAN+U single point (88 atoms, 40 k-points, spin-polarised): 12 min on 16 vCPUs (AMD EPYC).", "Together these used 6.2 vCPU-hours."]}}